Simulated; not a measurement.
{"formula": "PbMoO4", "space_group": "I4_1/a", "property": "an insulator's quasiparticle gap, with spin–orbit coupling", "method": {"name": "G₀W₀ with spin–orbit coupling, starting from the crystal as relaxed in r²SCAN", "program": "dft", "run_in": "G₀W₀ with spin–orbit coupling", "as_run": ["G₀W₀ from r²SCAN, by the DFT code, on the structure that r²SCAN relaxed in the DFT code, with the screening's full dependence on frequency and without phonons. Each band edge is then moved as spin–orbit coupling moves it in r²SCAN."], "by_quantity": ["band gap, least direct gap: G₀W₀ from r²SCAN, plus r²SCAN's shift by spin–orbit coupling"], "in_general": "One step of many-body perturbation theory corrects the band edges, usually r²SCAN's. With elements beyond Ni, each then moves as spin–orbit coupling moves it in r²SCAN. Excitons and phonons are left out. On 23 heavy-atom crystals it missed measured gaps by 0.2 eV on average and 0.9 at worst, mostly too wide. Beyond those, CsF's was 0.8 too narrow. Copper's filled d levels make gaps about 1 eV too narrow, probably partly because our basis is incomplete. The DFT code calculates the quasiparticle levels, and r²SCAN's with and without the coupling. Our own scripts extrapolate the first in plane waves and k-points, interpolate them onto the crystal's denser bands, and add the coupling's effect.", "caveats": ["No parameter was fitted to measurement, but r²SCAN is G₀W₀'s usual start here because it came nearest to measured gaps in tests, which may have included this crystal."]}, "notes": ["G₀W₀ from r²SCAN, by the DFT code, on the structure that r²SCAN relaxed in the DFT code, with the screening's full dependence on frequency and without phonons. Each band edge is then moved as spin–orbit coupling moves it in r²SCAN."], "caution": "Some of these results are doubtful; see the notes after them.", "structure": {"origin_choice": 2, "cell": {"a": 5.455, "c": 12.067}, "sites": [["Pb", "4a", 0, 0.25, 0.125], ["Mo", "4b", 0, 0.25, 0.625], ["O", "16f", 0.1385, 0.0165, 0.7063]], "relaxed_in": "r²SCAN", "starting_structure": "a measured one from the Crystallography Open Database"}, "values": {"band_gap_by_G₀W₀_plus_r²SCAN's_shift_by_spin–orbit_coupling_in_eV": 4.25, "least_direct_gap_by_G₀W₀_plus_r²SCAN's_shift_by_spin–orbit_coupling_in_eV": 4.37, "excess_of_the_least_direct_gap_over_the_band_gap_by_G₀W₀_plus_r²SCAN's_shift_by_spin–orbit_coupling_in_eV": 0.12}, "notes_on_the_results": {"notes": ["Band gap in G₀W₀, with spin–orbit coupling: 4.25 eV, indirect, from a point near k = (0.34, 0.4, 0) to a point near k = (0.47, 0.03, 0.01). The least direct gap is 4.37 eV, at a point near k = (0.47, 0.01, 0). Here k is in the reciprocal axes of the conventional cell. Without the coupling the band gap is 4.40 eV. The steps and the error that follow are of that gap.", "In r²SCAN, G₀W₀'s two edge states lie 3.00 eV apart. With bare exact exchange in place of r²SCAN's exchange and correlation they would lie 11.2 eV apart, so screening takes back 6.8 eV. The quasiparticles' weights Z are 0.77 at the top and 0.78 at the bottom.", "Convergence: 64 k-points, with the screening and the empty bands cut off at 100 eV, give an unconverged 4.24 eV. Extrapolating the mesh, from 27 and 64 points, changes that by +0.01 eV. Extrapolating the basis, by runs with harder PAW files and cutoffs of up to 260 eV on a coarser mesh, and by a remainder that is fitted to higher cutoffs in small cells, changes it by +0.15 eV. An edge lies between the mesh's points, where the correction is interpolated. The numerical error is about ±0.07 eV, mostly from the basis."], "on_the_method": {"caveats": ["An edge lies between the mesh's points, where the correction is interpolated. The numerical error is about ±0.07 eV, mostly from the basis."], "uncertainty_of_the_calculation": {"band gap": "0.07 eV"}}}, "run_times": {"this_calculation": ["G₀W₀@r²SCAN quasiparticle energies with their ground state, 4 runs (12 atoms): from 27 s (4 k-points, 460 bands, 100 eV screening cutoff) to 2.6 min (3×3×3 k-mesh, 460 bands, 100 eV screening cutoff) on 4 vCPUs (Intel Xeon), summing to 6.7 min.", "G₀W₀@r²SCAN quasiparticle energies with their ground state, 2 runs (12 atoms): 5.0 min (4×4×4 k-mesh, 460 bands, 100 eV screening cutoff) and 7.3 min (4 k-points, 1,769 bands, 260 eV screening cutoff) on 16 vCPUs (Intel Xeon).", "r²SCAN single point with band energies, 2 runs (12 atoms, 75 k-points): 5 s (bands at 12 k-points) and 12 s (bands at 4 k-points) on 4 vCPUs (Intel Xeon).", "r²SCAN+SOC single point with band energies (12 atoms, 75 k-points, with a search for the band edges over many further k-points): 3.7 min on 16 vCPUs (Intel Xeon).", "Together these used 4.7 vCPU-hours."]}}